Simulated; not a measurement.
{"formula": "ScMoMn4", "space_group": "F-43m", "property": "orbital make-up of the electronic states", "method": {"name": "r²SCAN, with Löwdin's projections of the states", "program": "our DFT code", "known_error": "In our tests on 61 crystals, our DFT code and VASP agreed within 0.05 eV on a centre and 1 point on a share nine times in ten, but another choice of orbitals often changes a share by 10 to 60% of itself, and typically moves a centre by 0.1 eV, or by 0.3 for an early metal's d and 0.7 for a metal's p."}, "notes": ["Our DFT code projects the states on free atoms' orbitals, made orthogonal by Löwdin's method, and our own script averages over energy, so counts and shares are approximate.", "A shell's centre is the mean energy of the middle 80% of its filled states, over all its element's atoms, and its marks are the means around their 10% and 90% points. Its count includes its share of the bonds, so a formally empty shell has one too.", "Energies are from the Fermi level, and states are counted down to −12 eV, or −17 for Sc 3d and Mo 4d. A shell may have gaps between its marks, so its centre is a mean and needn't be a level. Weight in a distant band can pull a mark far out, and the centre too.", "Densities of states are of both spins, and are converged to about 5%, except beside narrow peaks and in dips. Those at the Fermi level are averaged over about 0.1 eV, so beside a steep edge they take in its tail.", "The rest of the states lies in shells that aren't named, such as most elements' outer s, or in no orbital, as between the atoms. Most metals' empty p shells aren't projected on, so their neighbours' counts and shares take in part of that weight.", "The d shell of Sc is wide enough to take in part of the neighbours' states, so its weight in the filled states and at the Fermi level can be too high.", "The remaining notes are on the crystal's structure and ground state.", "r²SCAN can give a metal moments that are too large, or that the real one lacks, and can choose the wrong order.", "r²SCAN's large moments on Mn made several metals' volumes over 5% too large in our tests."], "caution": "The crystal's structure or ground state is in some doubt; see the notes after the results.", "values": {"filled_shells": {"Sc 3d": {"electrons_per_atom": 1.9, "centre_eV": -1.82, "lower_mark_eV": -4.2, "upper_mark_eV": -0.2}, "Mo 4d": {"electrons_per_atom": 5.6, "centre_eV": -1.56, "lower_mark_eV": -3.8, "upper_mark_eV": -0.3}, "Mn 3d": {"electrons_per_atom": 5.7, "centre_eV": -2.89, "lower_mark_eV": -4.2, "upper_mark_eV": -0.9}}, "states_at_the_fermi_level_per_eV_per_atom": 0.95, "mean_states_per_eV_per_atom_in_ranges_from_the_fermi_level": {"−1.5 to 0 eV": 1.11, "−0.3 to 0 eV": 1.01, "0 to 0.3 eV": 0.77, "0 to 1.5 eV": 1.03}, "shares_at_the_fermi_level_percent": {"Mn 3d": 43, "Mo 4d": 22, "Sc 3d": 16, "the rest": 18}, "states_at_the_fermi_level_per_eV_per_atom_of_its_element": {"Sc 3d": 0.91, "Mo 4d": 1.28, "Mn 3d": 0.62}}, "structure": {"cell": {"a": 7.124}, "sites": [["Sc", "4a", 0, 0, 0], ["Mo", "4c", 0.25, 0.25, 0.25], ["Mn", "16e", 0.6248, 0.6248, 0.6248]], "relaxed_in": "r²SCAN", "starting_structure": "a calculated one from the Alexandria database"}, "ground_state": {"method": "r²SCAN", "program": "our DFT code", "energy_above_hull_meV_per_atom": 118, "magnetic_order": "antiferromagnetic"}, "notes_on_the_results": {"notes": ["Within 1.5 eV of the Fermi level the density of states, per eV and atom and averaged over about 0.1 eV, is highest (1.45) at −1.45 eV. It stays above half of that from −1.63 to +0.23 eV, which reaches beyond those 1.5 eV. Within 1.5 eV of the Fermi level it is lowest (0.71) at +0.25 eV.", "The remaining notes are on the crystal's structure and ground state.", "In its magnetic order, a distortion strains the crystal by up to 1.4% and shifts atoms by up to 0.04 Å, which is averaged out in the structure that is given."]}, "run_times": {"this_property": ["Our DFT code, r²SCAN single point with density of states (12 atoms, 245 k-points, 1,521-point k-mesh for the density of states, spin-polarised): 66 s on 16 vCPUs (AMD EPYC)."]}}